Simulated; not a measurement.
{"formula": "Ca2BeGe2O7", "space_group": "P-42_1m", "property": "lattice thermal conductivity", "of": {"temperature_K": 600}, "method": {"name": "the phonons' Boltzmann equation with three-phonon, four-phonon and isotope scattering, and wave-like tunnelling between branches, on forces from r²SCAN", "program": "The DFT code, phono3py 4.13 and FourPhonon 1.3, with our own scripts for the force constants", "known_error": "In our tests near 300 K, some in PBEsol, crystals that were too anharmonic for this method or had imaginary modes came out at 0.3 to 4 times the measured value."}, "notes": ["The crystal is taken as perfectly ordered, and any mixing of its elements on one kind of site, as in a solid solution, would usually lower the conductivity, and greatly if their masses differ widely.", "An element's sites are numbered in the order in which the structure lists them.", "Wavevectors q are in the reciprocal axes of the conventional cell.", "The remaining notes are on the crystal's structure and ground state.", "The gap in r²SCAN is typically 20 to 30% too narrow, by our tests."], "caution": "Some of these results are doubtful; see the notes after them.", "values": {"conductivity_W_per_m_K": null}, "structure": {"cell": {"a": 7.56, "c": 5.15}, "sites": [["Ca", "4e", 0.163, 0.663, 0.4832], ["Be", "2a", 0, 0, 0], ["Ge", "4e", 0.3481, 0.8481, 0.0294], ["O", "2c", 0, 0.5, 0.8199], ["O", "4e", 0.3605, 0.8605, 0.6953], ["O", "8f", 0.0913, 0.1516, 0.8152]], "relaxed_in": "r²SCAN", "starting_structure": "a guess, made by putting other elements into another crystal's structure, and relaxing or resizing it with learned potentials"}, "ground_state": {"method": "r²SCAN", "program": "dft", "energy_above_hull_meV_per_atom": 0, "magnetic_order": "none"}, "notes_on_the_results": {"notes": ["The conductivity isn't settled, since at 600 K the calculated widths of its phonons are on average 19.1% of their frequencies, counting none as over 100%, and we trust this perturbation theory only up to 8%. Without four-phonon scattering, whose calculated rates are unsure once they are so high, the mean width would be 10.6%. The fitted force constants give no imaginary phonon.", "The solution itself came to 1.18 W/(m K), as a mean over directions. That and the figures below may be far off, and count as no values. In our tests, crystals that were too anharmonic mostly came out at 0.4 to 0.9 times their measured conductivities, but CuI at 4 times. The force constants were fitted to the forces in 58 randomly displaced supercells, with Born charges found by perturbation theory with r²SCAN.", "By direction, the solution came to 1.31 W/(m K) in the plane of a and b, and 0.92 along c.", "The heat capacity is 3.05 MJ/(m³ K). In displacements as large as classical thermal motion's, the cubic forces are 21% of the harmonic ones. The strongest bonds set that figure, which says little of a loosely held atom. Over all the modes, most of which carry little heat, the phonons' widths are on average 19.1% of their frequencies, and would be 10.6% without four-phonon scattering. Four-phonon collisions make 38% of the scattering of those that carry the heat.", "Half of the heat is carried by phonons below 131 cm⁻¹, and nine tenths below 684, in a spectrum that reaches 884 and whose widest gap runs from 585 to 666. Half is carried by free paths of over 0.39 nm, in modes that hold 5.2% of the heat capacity. Half is carried by phonons that are faster than 2.1 km/s, and half by those that live longer than 0.20 ps. These medians follow whichever modes still carry the heat, so more scattering can raise them.", "By frequency, in steps of 100 cm⁻¹ from zero, the shares of the heat are 41, 21, 8, 6, 10, 3, 3 and 5%, with 3% above 800. By branch, counted from the lowest at each wavevector, the first 6 carry 11, 9, 5, 13, 2 and 3%, and the other 66 together 56%.", "These are the 8 modes with the largest shares of the heat on this mesh of 225 wavevectors, each with its number of equivalent wavevectors, its frequency, speed and lifetime, and their joint share: branch 4 at q = (1/5, 0, 0), ×4, 59 cm⁻¹, 5.8 km/s, 1.8 ps, 10.2%; branch 2 at q = (1/5, 0, 1/9), ×8, 45 cm⁻¹, 3.7 km/s, 0.72 ps, 2.7%; branch 3 at q = (0, 0, 1/9), ×2, 50 cm⁻¹, 6.7 km/s, 0.74 ps, 2.1%; branch 2 at q = (0, 0, 1/9), ×2, 22 cm⁻¹, 2.9 km/s, 3.4 ps, 1.8%; branch 1 at q = (0, 0, 1/9), ×2, 22 cm⁻¹, 2.9 km/s, 3.4 ps, 1.8%; branch 3 at q = (1/5, 1/5, 0), ×4, 45 cm⁻¹, 3.3 km/s, 1.0 ps, 1.6%; branch 2 at q = (1/5, 1/5, 1/9), ×8, 53 cm⁻¹, 3.6 km/s, 0.39 ps, 1.2%; branch 1 at q = (2/5, 1/5, 1/9), ×16, 28 cm⁻¹, 4.3 km/s, 0.16 ps, 1.2%. The modes nearest Γ also stand for the longer waves that the mesh misses, so their shares, and those of the lowest frequencies, depend on the mesh. The four-phonon rates are sampled at random, so the lifetime and share of a mode that is scattered mostly that way can be far off.", "It would be 32% higher without four-phonon scattering, the same with one isotope of each element, and the same by relaxation times, which treat every collision as resisting the flow. Tunnelling between modes gives 75% of it, or 0.88 W/(m K), which is left out of the shares of the heat above. Our own correction for the longest sound waves, which phono3py's mesh samples poorly, gives 2% of the conductivity. In grains of 100 nm, whose walls scatter every phonon, it is 1.17 W/(m K), or 99% as much. That includes 0.88 W/(m K) of tunnelling, which was calculated again with the walls' scattering added to the modes' widths. Of the heat in those grains, tunnelling aside, half is carried below 135 cm⁻¹ and nine tenths below 686, and the lowest three branches carry 25%. With tunnelling, the conductivity within such a grain is 1.30 W/(m K) along a, 1.30 along b and 0.91 along c. Tunnelling isn't calculated again for the mean values without four-phonon scattering and with one isotope of each element, but is held at 0.88 W/(m K).", "By the fitted force constants, the lowest optical mode at Γ is 75 cm⁻¹, moving the atoms mostly perpendicular to c, with 88% of its kinetic energy on Ca and 10% on O; and the lowest mode of the waves that double the cell, at X, is 36 cm⁻¹, with 56% of its kinetic energy on O (40% on O3 and 12% on O1), 24% on Ca and 17% on Ge. Under 40 cm⁻¹ the fit can be off by tens of cm⁻¹, and can hide a weak instability. A mode can be low because its atoms are heavy, so these shares needn't show which atom is held most loosely.", "At 600 K its phonons are strongly damped. Heat then also shifts their frequencies, which is left out, and can change the value by a third or more.", "A separate calculation of its harmonic spectrum, by frozen waves, found no imaginary mode at its own wavevectors."]}, "run_times": {"this_property": ["Drawing of randomly displaced supercells: 2 s on 4 vCPUs (AMD EPYC).", "r²SCAN single point, 52 runs: from 7 s (120 atoms, 2 k-points) to 54 s (120 atoms, 4 k-points) on 16 vCPUs, summing to 16 min.", "r²SCAN single point, 10 runs: from 25 s (72 atoms, 4 k-points) to 37 s (96 atoms, 2 k-points) on 4 vCPUs (Intel Xeon), summing to 5.5 min.", "r²SCAN DFPT permittivity and Born charges with their ground state (24 atoms, 45 k-points, further k-points of its own for the field's response): 23 s on 16 vCPUs (Intel Xeon).", "phono3py and FourPhonon, phonon Boltzmann transport with three-phonon scattering and randomly sampled four-phonon processes, after a fit of force constants to given forces (24 atoms, 225 three-phonon q-points): 3.0 min on 16 vCPUs (Intel Xeon).", "Together these used 5.5 vCPU-hours."]}}